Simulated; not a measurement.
{"formula": "Ba2AgGa", "space_group": "P4/mmm", "property": "electric field gradients and quadrupole couplings", "method": {"name": "r²SCAN", "program": "dft", "known_error": "In our tests on 74 crystals, 83 quadrupole couplings of various elements lay typically 10% from the measured ones, and within 25% four times in five, though small ones can be far off."}, "notes": ["The gradients are for atoms at rest. Vzz is the tensor's principal value of largest size. A coupling is the size of eQVzz/h, for the isotope's tabulated quadrupole moment Q (Stone, IAEA, INDC(NDS)-0833, 2021)."], "caution": "Some of these results are doubtful; see the notes after them.", "structure": {"cell": {"a": 5.847, "c": 3.97}, "sites": [["Ba", "2e", 0, 0.5, 0.5], ["Ag", "1a", 0, 0, 0], ["Ga", "1c", 0.5, 0.5, 0]], "relaxed_in": "r²SCAN", "starting_structure": "a calculated one from the Alexandria database"}, "values": {"sites": {"Ba": {"Vzz_1e21_V_per_m2": -3.93, "asymmetry": 0.34, "isotope": "137Ba", "quadrupole_coupling_size_MHz": 22.4, "highest_NQR_line_MHz": 11.4}, "Ag": {"Vzz_1e21_V_per_m2": 1.24, "asymmetry": 0.0}, "Ga": {"Vzz_1e21_V_per_m2": 3.62, "asymmetry": 0.0, "Vzz_axis": "along c", "isotope": "69Ga", "quadrupole_coupling_size_MHz": 14.9, "highest_NQR_line_MHz": 7.47}}}, "ground_state": {"method": "r²SCAN", "program": "dft", "energy_above_hull_meV_per_atom": 77, "magnetic_order": "none"}, "notes_on_the_results": {"notes": ["By Löwdin's projections, Ga's p orbital along the axis of Vzz holds 0.61 electrons, and the two across it 0.74 each on average. These counts move charge from anions to cations, so they compare only between sites with like neighbours, and to about 0.03 electron. In our tests an imbalance of under 0.2 electron followed the gradient poorly.", "At Ba and Ag, a coarser mesh of k-points may change the gradient by up to a quarter, or by 0.04 × 10²¹ V/m² where it is small."]}, "run_times": {"this_property": ["r²SCAN single point with electric field gradients (4 atoms, 7,448 k-points): 33 s on 16 vCPUs (Intel Xeon).", "r²SCAN single point with electric field gradients (4 atoms, 2,744 k-points): 50 s on 4 vCPUs (Intel Xeon).", "r²SCAN single point (4 atoms, 1,536 k-points): 36 s on 4 vCPUs (Intel Xeon).", "Together these used 15 vCPU-minutes."]}}